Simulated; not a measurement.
{"formula": "C14H12F2MnO6", "space_group": "P2_1/c", "property": "altermagnetism and spin splitting", "method": {"name": "r²SCAN+rVV10", "program": "dft", "known_error": "Its classing of a given order agreed with a second analysis for all 137 antiferromagnets in our tests, and r²SCAN overstated the largest splitting by 40% in the one metal that we set against photoemission (Yang et al., arXiv:2405.12575)."}, "notes": ["These values belong to the calculated collinear order, which may well not be the real one, and another order would have others.", "In the calculated order, spins are opposed in all of the Mn–Mn pairs at 4.88 Å and in none at 6.53 Å. The real crystal's pattern can be another.", "But for a few atoms, the crystal's cell is nearly 2 copies of a smaller one. The smaller cell's bands and phonon branches are folded into this one's zone, so a gap may be direct, or a state or mode lie at Γ, only by that folding.", "The remaining notes are on the crystal's structure and ground state.", "Without a U, the gap in r²SCAN+rVV10 of a compound with moments on an open d shell can be several times too narrow.", "r²SCAN+rVV10 can choose the wrong magnetic order, or give one to a crystal that really has none."], "structure": {"cell": {"a": 14.227, "b": 6.531, "c": 7.251, "beta": 96.27}, "sites": [["Mn", "2a", 0, 0, 0], ["H", "4e", 0.0731, 0.1184, 0.4032], ["H", "4e", 0.0784, 0.1086, 0.6173], ["H", "4e", 0.2286, 0.0778, 0.9271], ["H", "4e", 0.2489, 0.0734, 0.391], ["H", "4e", 0.394, 0.0915, 0.09], ["H", "4e", 0.4122, 0.0597, 0.5631], ["C", "4e", 0.1329, 0.7454, 0.7984], ["C", "4e", 0.2296, 0.7484, 0.3983], ["C", "4e", 0.27, 0.5603, 0.4539], ["C", "4e", 0.2807, 0.5712, 0.9363], ["C", "4e", 0.3608, 0.5513, 0.5445], ["C", "4e", 0.371, 0.5771, 0.0303], ["C", "4e", 0.4087, 0.7336, 0.5813], ["O", "4e", 0.0742, 0.2046, 0.5132], ["O", "4e", 0.0842, 0.5906, 0.2884], ["O", "4e", 0.1022, 0.5775, 0.729], ["F", "4e", 0.4968, 0.7262, 0.6726]], "relaxed_in": "r²SCAN+rVV10", "starting_structure": "a measured one from the Crystallography Open Database"}, "values": {"is_altermagnet": true, "largest_spin_moment_within_a_sphere_μB": 4.19, "wave_type": "d", "mean_splitting_in_the_top_1_eV_of_filled_states_eV": 0.005, "mean_splitting_in_the_bottom_1_eV_of_empty_states_eV": 0.01, "largest_splitting_in_those_filled_states_eV": 0.013, "is_clearly_below_other_sorts_of_order": false, "best_other_order_less_best_altermagnet_meV_per_magnetic_atom": null}, "ground_state": {"method": "r²SCAN+rVV10", "program": "dft", "energy_above_hull_meV_per_atom": 206, "magnetic_order": "antiferromagnetic"}, "notes_on_the_results": {"notes": ["It is an altermagnet, of d-wave type. No translation or inversion takes one spin's atoms to the other's, but a twofold screw rotation does. So the two spins' bands are split, with a sign that changes across two surfaces through Γ. Of the orders that were searched, the best that isn't an altermagnet came out no higher than it. That compares the best order of each sort on the structure and k-points of the search's rougher runs, and so leaves out what each gains by relaxing. The two oppose about the same shares of the near pairs of spins, so a list of orders by those shares may show them as one. An order that alternates from cell to cell is no altermagnet. For each of the 7 distinct ways to double the cell, the one that is most like this order was also run, with no atom moved from this order's own relaxed structure. The lowest of those, which alternates across the (100) planes, lies within 0.5 meV per Mn of it, which is too close to rank.", "The splittings leave out spin–orbit coupling, and are between each band and the same band of the other spin at its k-point. A mean splitting is over a mesh of 251 k-points that is skewed to keep off the planes where symmetry allows no splitting. The largest splitting found in the top 1 eV of the filled states is 0.013 eV, between −0.23 and −0.22 eV from the valence top, at a point near k = (0.46, 0.22, −0.24). Bands are paired in order of energy, which understates a splitting where they cross. Here k is in the reciprocal axes of the conventional cell."]}, "run_times": {"this_property": ["r²SCAN+rVV10 single point with band energies (70 atoms, 60 k-points, bands at 125 k-points, spin-polarised): 1.8 min on 16 vCPUs (AMD EPYC).", "r²SCAN+rVV10 single point, 8 runs (spin-polarised): from 32 s to 50 s (both of those: 140 atoms, 16 k-points) on 16 vCPUs (AMD EPYC), summing to 5.5 min.", "Together these used 2.0 vCPU-hours."]}}